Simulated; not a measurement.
{"formula": "LaPdBi", "space_group": "F-43m", "property": "relaxed structure and ground state", "method": {"name": "LDA", "program": "dft", "in_general": "The crystal is relaxed with density functional theory in a plane-wave PAW code, using LDA, the local density approximation, with spin. DFT starts from a learned potential's guess (PET-MAD or PET-OMat) where that lies near the starting structure, and from the starting structure too where the guess goes far. A few collinear magnetic orders are tried wherever a moment survives, and the relaxation keeps the starting symmetry unless such an order lowers it. All this is at 0 K, for perfectly ordered crystals, without zero-point energy, spin–orbit coupling, a Hubbard U or long-range dispersion forces.", "caveats": ["Spin–orbit coupling, which is left out, may narrow or close this gap. In our tests on 266 insulators with bismuth, pooled over methods from PBE and r²SCAN to hybrids and G₀W₀, it took 0.45 eV off the gap in the median, and up to 1.7.", "Its PAW files were made for PBE, and in tests two programs' LDA formation energies typically differed by 0.01 eV per atom, and by 0.02 in oxides."]}, "values": {"volume_Å3_per_atom": 26.02, "density_g_per_cm3": 9.67, "formation_energy_eV_per_atom": -1.003, "band_gap_eV": 0.32, "least_direct_gap_eV": 0.56, "magnetic_order": "none"}, "structure": {"cell": {"a": 6.784}, "sites": [["La", "4a", 0, 0, 0], ["Pd", "4c", 0.25, 0.25, 0.25], ["Bi", "4b", 0.5, 0.5, 0.5]], "relaxed_in": "LDA", "starting_structure": "a calculated one from the Materials Project", "before_relaxation": {"space_group": "F-43m", "cell": {"a": 6.925}, "sites": [["La", "4a", 0, 0, 0], ["Pd", "4c", 0.25, 0.25, 0.25], ["Bi", "4b", 0.5, 0.5, 0.5]]}}, "notes_on_the_results": {"notes": ["Relaxed LaPdBi: space group F-43m, 3 atoms in the primitive cell, 26.02 Å³ per atom, 9.67 g/cm³", "Neighbours: La has 4 Pd at 2.94 Å and 6 Bi at 3.39 Å. Pd has 4 Bi at 2.94 Å and 4 La at 2.94 Å. Bi has 4 Pd at 2.94 Å and 6 La at 3.39 Å.", "Formation energy: −1.003 eV per atom, from double hcp La (space group P6_3/mmc), fcc Pd (space group Fm-3m) and rhombohedral Bi (space group R-3m).", "Magnetism: no moments survive from a start with parallel spins.", "Band gap (LDA): 0.32 eV, indirect, from Γ to a point near k = (0.73, 0, 0). The least direct gap is 0.56 eV, at Γ. Spin–orbit coupling, which is left out, may narrow or close this gap. In our tests on 266 insulators with bismuth, pooled over methods from PBE and r²SCAN to hybrids and G₀W₀, it took 0.45 eV off the gap in the median, and up to 1.7. Here k is in the reciprocal axes of the conventional cell."]}, "run_times": {"this_calculation": ["LDA single point, 4 runs (3 atoms): from 4 s (6×6×6 k-mesh, spin-polarised, light settings) to 10 s (5×5×5 k-mesh, spin-polarised) on 4 vCPUs, summing to 29 s.", "LDA relaxation (3 atoms, 6×6×6 k-mesh, 3 steps): 9 s on 4 vCPUs (Intel Xeon).", "LDA single point with band energies, 2 runs (3 atoms, 7×7×7 k-mesh): 11 s (bands at 8 k-points) and 15 s (bands at 69 k-points) on 4 vCPUs (Intel Xeon).", "Together these used 4.3 vCPU-minutes."]}}